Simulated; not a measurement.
{"formula": "La2Ni2In", "space_group": "Pbam", "property": "dilute substitutional solute", "of": {"solute": "Sn"}, "method": {"name": "r²SCAN supercell, relaxed in a fixed cell and corrected for its strain", "program": "dft", "known_error": "In pure non-magnetic metals, plain r²SCAN missed 22 measured heats of solution by 0.13 eV on average and up to 0.5, 32 changes of volume by 0.6 Å³ and up to 3.8, with transition metals' the worst, and 18 bindings with a vacancy by 0.07 eV and up to 0.2, and all three heats at saturation were 0.3 to 0.7 eV too high; no compound was checked."}, "notes": ["One atom of Sn took the place of one of In or Ni or La in a supercell of 80 atoms that repeats every 10.9 Å, and the atoms were relaxed in the fixed cell. Each of five unlike sites was calculated.", "An element's sites are numbered in the order in which the structure lists them."], "structure": {"cell": {"a": 7.619, "b": 15.439, "c": 3.889}, "sites": [["La", "4g", 0.1099, 0.2162, 0], ["La", "4g", 0.2445, 0.9641, 0], ["Ni", "4h", 0.0551, 0.0744, 0.5], ["Ni", "4h", 0.1912, 0.8185, 0.5], ["In", "4h", 0.0737, 0.6284, 0.5]], "relaxed_in": "r²SCAN", "starting_structure": "a calculated one from the Materials Project"}, "values": {"replaces": "In", "heat_of_solution_from_its_element_eV": -1.58, "chemical_potential_of_the_replaced_atom_for_that_heat_from_its_element_eV": -1.18, "heat_of_solution_at_saturation_eV": 0.28, "change_of_volume_Å3_per_solute_atom": -0.4}, "ground_state": {"method": "r²SCAN", "program": "dft", "energy_above_hull_meV_per_atom": 0, "magnetic_order": "none"}, "notes_on_the_results": {"notes": ["Its heat of solution on In is −1.58 eV, counted from grey Sn (space group Fd-3m), so dissolving it gives off heat. That is for the growth of the host that favours the solute most, with a chemical potential, counted from the element at 0 K, of −1.18 eV for In, in equilibrium with solid LaNi from the Materials Project. The heat would be −0.71 eV on Ni2, −0.66 eV on Ni1, 0.52 eV on La1 and 0.72 eV on La2, in the growth that favours each. So those differences needn't be site preferences. The Sn prefers the site of In to that of Ni2 by 0.92 eV where the host is grown poorest in In, the site of In to that of Ni2 by 0.87 eV where it is poorest in Ni, and the site of In to that of Ni2 by 0.82 eV where it is poorest in La. At saturation the heat on In is 0.28 eV, with chemical potentials, counted from the elements at 0 K, of −1.69 eV for Sn and −1.02 eV for In, in equilibrium with solid La₇Ni₁₆ from the Materials Project, solid LaNiIn from OQMD and solid La₂NiSn (structure by analogy). That heat depends on how stable solid LaNiIn and solid La₂NiSn really are, for which only a predicted structure was used. The higher the heat at saturation, the less dissolves. r²SCAN puts grey tin about 0.1 eV too low beside the metal, which raises a heat that is counted from it.", "With the Sn on In, relaxing moves the nearest atoms: 3 Ni by 0.03 Å inwards on average; 8 La by 0.01 Å inwards on average. The Sn ends 0.02 Å off the site, and as nearest neighbours has 3 Ni at 2.91 to 3.04 Å and 8 La at 3.36 to 3.48 Å. By the cell's stress and the host's bulk modulus, each atom of Sn would shrink the crystal by 0.4 Å³, or 2% of a mean atom's volume. This state has no moments, and no run started with one on the solute.", "On Ni2 the Sn would change the volume by +19.0 Å³, and has 1 Ni at 2.60 Å, 2 In at 3.08 Å and 4 La at 3.19 Å. On Ni1 it would change the volume by +19.3 Å³, and has 2 Ni at 2.56 to 2.60 Å and 1 In at 3.04 Å. On La1 it would change the volume by −15.2 Å³, and has 6 Ni at 2.69 to 2.81 Å and 4 In at 3.34 to 3.40 Å. On La2 it would change the volume by −11.3 Å³, and has 6 Ni at 2.70 to 2.83 Å, 4 La at 3.57 to 3.77 Å and 4 In at 3.70 to 3.82 Å.", "No site between the atoms was calculated. Each cell was relaxed again after the Sn had been pushed 0.3 Å off its place, so that no symmetry could hold it. That gained no more than 0.02 eV. A lower form may still have been missed. Zero-point motion and the entropy of vibrations are left out."]}, "run_times": {"this_property": ["Choice of a supercell: 2 s on 16 vCPUs (AMD EPYC).", "r²SCAN single point, 16 runs: from 48 s (20 atoms, 432 k-points) to 8.6 min (80 atoms, 108 k-points) on 16 vCPUs, summing to 72 min.", "r²SCAN relaxation in a fixed cell, 15 runs (80 atoms, 8 k-points): from 68 s (4 steps) to 2.6 min (7 steps) on 16 vCPUs, summing to 27 min.", "Together these used 27 vCPU-hours.", "Its runs, timed or not, include those on the perfect crystal, but not any shared ones behind its elements' energies and its competing phases."]}}